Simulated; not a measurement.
{"fragment": "cyclo[CH2CH2CH2CH2CH2]", "formula": "C5H10", "face": "Ni(111)", "about": "Part of a network of reactions for the thermal atomic layer deposition of Ni on itself. The slab was cut from the crystal at rev-vdW-DF2's lattice (a = 3.497 Å), and is 6.1 Å thick, with its lowest 50% of atoms held. It's a magnet in rev-vdW-DF2, with up to 0.7 μB on an atom, and the learned potentials that proposed its structures take no spin. In rev-vdW-DF2's tests of this slab with Cl, CO and an adatom, a finer k-mesh than the energies' moved an energy of adsorption by up to 0.01 eV (0.8%), a wider cell (where the site was the same) by 0.007 eV (0.4%), and more held layers by 0.01 eV (0.6%), where the percentages are of those energies' mean size. r²SCAN+rVV10 makes the clean slab a stronger magnet than rev-vdW-DF2 does (0.81 μB an atom against 0.65), and can stand apart on it: counted from CH₄ and H₂, it puts a C atom 0.48 eV higher, against at most 0.13 on the pure metals without spin.", "method": "Plane-wave PAW DFT. rev-vdW-DF2 made the structures and vibrations, from starts that learned potentials proposed, and r²SCAN+rVV10, optB88-vdW and RPBE are single points on those structures. optB88-vdW is close kin to rev-vdW-DF2, so their agreement shows little, and RPBE has no dispersion, so it binds large fragments too weakly. A star marks what is adsorbed. Each fragment is alone in its cell on a clean face, where a film that grows is crowded and rough. Energies are electronic, with no zero-point energy unless they say so. The slab is Ni64, with its lowest 32 atoms held, in a cell of 0.85 nm² by 25 Å, with a dipole correction. Its k-mesh is 2×2 shifted for structures and 3×3 shifted for energies, which are extrapolated from a Gaussian smearing of 0.2 eV. Each energy had a search for lower electronic states. rev-vdW-DF2's also tested for a magnet, and the other methods have spin only where it found one. Free molecules and solids were relaxed in rev-vdW-DF2 too, in cells and meshes of their own, and each method has one cutoff for them and the slab. Atoms count as bonded within 1.22 times the sum of their covalent radii plus 0.1 Å, and hollows of different stacking aren't told apart. Wavenumbers are with the slab held still, so by the reduced mass the stretch of a bond to one of its atoms is too low, by up to about half where that atom is much the lighter.", "search": "The learned potential PET-MAD relaxed 112 starts, which were made by docking it at random sites. It then tried 96 changes to the lowest. Another learned potential relaxed 144 more starts. DFT relaxed 5 of the proposed structures.", "known_errors": ["Against 9 binding energies of H, O and small molecules on Ru, Rh and Ir, derived from measurements, the mean absolute error was 0.33 eV (29% of the mean size) in rev-vdW-DF2, 0.49 (43%) in r²SCAN+rVV10, 0.33 (29%) in optB88-vdW and 0.29 (25%) in RPBE. In rev-vdW-DF2, all of them were too strong. RPBE's error is mostly that of NH₃ and two alkanes, which it binds too weakly or not at all. In rev-vdW-DF2, 7 differences between them of over 0.2 eV (0.61 on average) were 25% off, and 100% had the right sign. So rev-vdW-DF2 missed our pass mark (0.2 eV and 25%, with differences under 50% off and 85% right in sign). Trends between faces are barely tested. No measured case had a halogen, a precursor or a large ligand, or was on Mo or a compound.", "A random 75 early fragments were searched again, about three times as hard and from another seed. In rev-vdW-DF2 that found a state over 0.1 eV lower (3% of a mean formation energy) in 6 of them, by at most 0.8 eV. The larger ones among them had had about 50 to 65 starts on PET-MAD, where later ones have 112."], "adsorption_energy_eV": {"reaction": "cyclo[CH2CH2CH2CH2CH2](g) → cyclo[CH2CH2CH2CH2CH2]*", "rev-vdW-DF2": -0.52, "r²SCAN+rVV10": -0.64, "optB88-vdW": -0.63, "RPBE": 0.32, "range": "0.96 eV, 182% of their mean size (0.12 eV without RPBE)", "signs": "differ, but only by RPBE's"}, "formation_energy_eV": {"reaction": "5 CH4(g) → cyclo[CH2CH2CH2CH2CH2]* + 5 H2(g)", "rev-vdW-DF2": 2.94, "r²SCAN+rVV10": 3.28, "optB88-vdW": 2.85, "RPBE": 4.43, "range": "1.58 eV, 47% of their mean size (0.43 eV without RPBE)", "signs": "agree"}, "desorption": {"about": "Whole, by detailed balance with an ideal gas, assuming that every collision sticks with no barrier, on 15 sites a nm². It may react sooner. The adsorbate's atoms vibrate harmonically on a rigid slab, with imaginary modes and those under 50 cm⁻¹ raised to that, which understates the entropy of what is loosely bound.", "°C": [200, 300, 400], "rev-vdW-DF2_zero_point_change_on_adsorbing_eV": -0.05, "free_energy_of_adsorption_at_10_Pa_eV": {"rev-vdW-DF2": [0.6, 0.83, 1.06], "r²SCAN+rVV10": [0.48, 0.72, 0.94], "optB88-vdW": [0.5, 0.73, 0.96]}, "log10_rate_constant_per_s": {"rev-vdW-DF2": [10.4, 11.3, 11.9], "r²SCAN+rVV10": [9.1, 10.2, 11.0], "optB88-vdW": [9.3, 10.4, 11.1], "range": [1.3, 1.1, 0.9]}, "unbound_at_this_structure_or_too_weakly_bound_for_a_rate_in": ["RPBE"]}, "in_rev-vdW-DF2": {"bonded": "no bond to the slab", "bonds_to_the_slab_Å": "none, and the nearest contact is 2.15 Å", "own_bonds_Å": {"C1–C4": 1.53, "C4–C7": 1.54, "C7–C10": 1.55, "C1–C13": 1.53, "C10–C13": 1.54}, "bader_charge_e": -0.02, "bader_charges_e": {"C1": 0.03, "C4": 0.04, "C7": 0.02, "C10": 0.02, "C13": 0.04}, "work_function_eV": {"clean": 5.33, "with_it": 4.75}, "moment_of_the_cell_μB": {"clean": 41.45, "with_it": 41.34}, "largest_move_of_a_slab_atom_Å": 0.02, "wavenumbers_cm-1": "40 50 56 68 82 90 104 269 529 603 719 792 835 874 885 895 923 955 1017 1031 1138 1143 1170 1180 1208 1246 1250 1266 1291 1298 1387 1401 1413 1426 1443 2675 2735 2755 2927 2930 2964 2966 2977 2984 2992", "structure_Å": "C1 0.00 0.00 3.25; H2 0.00 1.01 3.69; H3 0.00 0.15 2.14; C4 -1.20 -0.86 3.64; H5 -2.14 -0.55 3.13; H6 -1.38 -0.78 4.72; C7 -0.77 -2.29 3.27; H8 -1.21 -3.05 3.92; H9 -1.14 -2.53 2.24; C10 0.78 -2.29 3.28; H11 1.17 -2.56 2.27; H12 1.20 -3.04 3.97; C13 1.20 -0.86 3.64; H14 2.14 -0.55 3.14; H15 1.38 -0.77 4.73"}, "run_times": ["a search for a fragment's poses with the learned potential PET-MAD (79 atoms): 759 s on 16 vCPUs (AMD EPYC).", "relaxations with a learned potential, and not DFT (79 atoms): 8 s on one shared H100.", "rev-vdW-DF2 relaxation of a slab, 6 runs (64 to 79 atoms): 78 to 1,086 s each on 16 vCPUs (AMD EPYC, Intel Xeon).", "rev-vdW-DF2 single point on a slab, with a search for lower electronic states, 3 runs (64 to 79 atoms): 123 to 548 s each on 16 vCPUs (AMD EPYC, Intel Xeon).", "r²SCAN+rVV10 single point on a slab, with a search for lower electronic states, 2 runs (64 to 79 atoms): 474 to 859 s each on 16 vCPUs (AMD EPYC).", "optB88-vdW single point on a slab, with a search for lower electronic states, 2 runs (64 to 79 atoms): 204 to 463 s each on 16 vCPUs (AMD EPYC, Intel Xeon).", "RPBE single point on a slab, with a search for lower electronic states, 2 runs (64 to 79 atoms): 187 to 503 s each on 16 vCPUs (Intel Xeon).", "rev-vdW-DF2 force constants of an adsorbate by finite differences in the DFT code, 3 runs (79 atoms): 712 to 3,115 s each on 16 vCPUs (AMD EPYC, Intel Xeon)."]}